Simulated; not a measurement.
{"formula": "Cs2CdGe3S8", "space_group": "P2_12_12_1", "property": "formation and cohesive energy", "units": {"formation energy": "eV per atom", "cohesive energy": "eV per atom"}, "notes": ["The measured volume is a single paper's, mostly at room temperature, and other papers' can differ from it by 1 or 2%.", "These energies are for 0 K, without zero-point motion, and without spin–orbit coupling unless their method names it.", "The starting structure is a measured one from the Crystallography Open Database, with 56 atoms in the primitive cell.", "A method without structure_from relaxed the crystal itself. Its time sums all of its runs on this crystal, with any search of magnetic orders. A method with structure_from starts from that ground state, whose runs its time leaves out, and so does one with relaxed_again_from, which then relaxes the crystal by its own method. Runs on elements and free atoms, which many crystals share, are mostly left out too. Machines differ, so like runs' times can differ severalfold. K-points are counted before symmetry."], "calculated": {"the local density approximation": [{"method": "LDA", "program": "our DFT code", "notes": ["Its PAW files were made for PBE, and in tests two programs' LDA formation energies typically differed by 0.01 eV per atom, and by 0.02 in oxides."], "values": {"formation energy": -0.723}, "volume_above_measured_percent": -8.6, "vCPU_hours": 1.4, "longest_run": "Our DFT code, LDA single point (56 atoms, 36 k-points): 2.3 min on 16 vCPUs (AMD EPYC)"}], "GGAs": [{"method": "BLYP", "program": "our DFT code", "caution": "Some of these results are doubtful; see the notes after them.", "values": {"formation energy": -0.73}, "volume_above_measured_percent": 25.8, "vCPU_hours": 1.8, "longest_run": "Our DFT code, BLYP relaxation (56 atoms, 6 k-points, 7 steps): 1.7 min on 16 vCPUs (Intel Xeon)", "notes_on_the_results": {"notes": ["Its relaxation moved far from the starting structure, so its bonding may differ from the real crystal's."]}}, {"method": "PBE", "program": "VASP 6.6.1", "values": {"formation energy": -0.713}, "volume_above_measured_percent": 13.1}, {"method": "PBE", "program": "our DFT code", "values": {"formation energy": -0.717}, "volume_above_measured_percent": 13.5, "vCPU_hours": 1.8, "longest_run": "Our DFT code, PBE relaxation (56 atoms, 8 k-points, 8 steps): 1.8 min on 16 vCPUs (AMD EPYC)"}, {"method": "PBEsol", "program": "our DFT code", "values": {"formation energy": -0.716}, "volume_above_measured_percent": 1.0, "vCPU_hours": 0.91, "longest_run": "Our DFT code, PBEsol single point with band energies (56 atoms, 8 k-points, bands at 28 k-points): 76 s on 16 vCPUs (Intel Xeon)"}, {"method": "PBEsol", "program": "VASP 6.6.1", "values": {"formation energy": -0.714}, "volume_above_measured_percent": 1.2}, {"method": "revPBE", "program": "our DFT code", "caution": "Some of these results are doubtful; see the notes after them.", "values": {"formation energy": -0.698}, "volume_above_measured_percent": 25.2, "vCPU_hours": 1.1, "longest_run": "Our DFT code, revPBE single point with band energies (56 atoms, 6 k-points, bands at 30 k-points): 64 s on 16 vCPUs (AMD EPYC)", "notes_on_the_results": {"notes": ["Its relaxation moved far from the starting structure, so its bonding may differ from the real crystal's."]}}, {"method": "RPBE", "program": "our DFT code", "caution": "Some of these results are doubtful; see the notes after them.", "values": {"formation energy": -0.703}, "volume_above_measured_percent": 26.7, "vCPU_hours": 1.5, "longest_run": "Our DFT code, RPBE single point with band energies (56 atoms, 6 k-points, bands at 5 k-points): 1.7 min on 16 vCPUs (AMD EPYC)", "notes_on_the_results": {"notes": ["Its relaxation moved far from the starting structure, so its bonding may differ from the real crystal's."]}}], "GGAs with dispersion forces": [{"method": "BEEF-vdW", "program": "VASP 6.6.1", "values": {"formation energy": -0.747}, "volume_above_measured_percent": 12.4}, {"method": "optB86b-vdW", "program": "VASP 6.6.1", "values": {"formation energy": -0.753}, "volume_above_measured_percent": -1.5}, {"method": "optB88-vdW", "program": "VASP 6.6.1", "values": {"formation energy": -0.77}, "volume_above_measured_percent": 0.0}, {"method": "PBE+D3", "program": "our DFT code", "values": {"formation energy": -0.736}, "volume_above_measured_percent": -0.6, "vCPU_hours": 0.8, "longest_run": "Our DFT code, PBE+D3 single point with band energies (56 atoms, 8 k-points, bands at 28 k-points): 50 s on 16 vCPUs (AMD EPYC)"}, {"method": "rev-vdW-DF2", "program": "VASP 6.6.1", "values": {"formation energy": -0.741}, "volume_above_measured_percent": -0.7}, {"method": "revPBE+D3", "program": "our DFT code", "values": {"formation energy": -0.739}, "volume_above_measured_percent": -2.3, "vCPU_hours": 1.3, "longest_run": "Our DFT code, revPBE+D3 relaxation (56 atoms, 8 k-points, 8 steps): 1.7 min on 16 vCPUs (AMD EPYC)"}, {"method": "rVV10", "program": "VASP 6.6.1", "values": {"formation energy": -0.733}, "volume_above_measured_percent": -0.4}, {"method": "vdW-DF-cx", "program": "VASP 6.6.1", "values": {"formation energy": -0.745}, "volume_above_measured_percent": -2.2}, {"method": "vdW-DF2", "program": "VASP 6.6.1", "values": {"formation energy": -0.759}, "volume_above_measured_percent": 10.4}, {"method": "vdW-DF3-opt2", "program": "VASP 6.6.1", "values": {"formation energy": -0.74}, "volume_above_measured_percent": -2.6}], "meta-GGAs": [{"method": "LAK", "program": "VASP 6.6.1", "values": {"formation energy": -0.865}, "volume_above_measured_percent": 5.9}, {"method": "MS2", "program": "VASP 6.6.1", "values": {"formation energy": -0.801}, "volume_above_measured_percent": 8.5}, {"method": "revTPSS", "program": "VASP 6.6.1", "notes": ["In our tests this functional took one or more elements, which it isn't run on, to energies that seem too low by over 0.1 eV per atom. A compound could do the same."], "values": {"formation energy": -0.747}, "volume_above_measured_percent": 10.4}, {"method": "r²SCAN", "program": "our DFT code", "values": {"formation energy": -0.836, "cohesive energy": 3.53}, "volume_above_measured_percent": 5.8, "vCPU_hours": 1.1, "longest_run": "Our DFT code, r²SCAN single point with band energies (56 atoms, 8 k-points, bands at 28 k-points): 75 s on 16 vCPUs (AMD EPYC)"}, {"method": "r²SCAN", "program": "VASP 6.6.1", "values": {"formation energy": -0.834, "cohesive energy": 3.51}, "volume_above_measured_percent": 5.7}, {"method": "r²SCAN", "program": "ABINIT 10.8.3", "values": {"formation energy": -0.829}, "volume_above_measured_percent": 5.9}, {"method": "r²SCAN+D3", "program": "our DFT code", "values": {"formation energy": -0.837}, "volume_above_measured_percent": -0.3, "vCPU_hours": 1.7, "longest_run": "Our DFT code, r²SCAN+D3 single point with band energies (56 atoms, 8 k-points, bands at 15 k-points): 3.2 min on 16 vCPUs (AMD EPYC)"}, {"method": "r²SCAN+D4", "program": "our DFT code", "values": {"formation energy": -0.829}, "volume_above_measured_percent": 1.3, "vCPU_hours": 1.0, "longest_run": "Our DFT code, r²SCAN+D4 single point (56 atoms, 45 k-points): 53 s on 16 vCPUs (AMD EPYC)"}, {"method": "r²SCAN+rVV10", "program": "our DFT code", "values": {"formation energy": -0.838, "cohesive energy": 3.67}, "volume_above_measured_percent": -1.3, "vCPU_hours": 1.0, "longest_run": "Our DFT code, r²SCAN+rVV10 single point with band energies (56 atoms, 8 k-points, bands at 28 k-points): 66 s on 16 vCPUs (AMD EPYC)"}, {"method": "r²SCAN-L", "program": "VASP 6.6.1", "notes": ["In our tests this functional took one or more elements, which it isn't run on, to energies that seem too low by over 0.1 eV per atom. A compound could do the same."], "values": {"formation energy": -0.807}, "volume_above_measured_percent": 4.1}, {"method": "SCAN", "program": "VASP 6.6.1", "values": {"formation energy": -0.822}, "volume_above_measured_percent": 3.9}], "hybrid functionals": [{"method": "B3LYP", "program": "our DFT code", "values": {"formation energy": -0.816}, "volume_above_measured_percent": 20.3, "vCPU_hours": 5.4, "longest_run": "Our DFT code, B3LYP relaxation (56 atoms, 4 k-points, 8 steps): 3.0 min on 32 vCPUs (AMD EPYC)"}, {"method": "HSE06", "program": "our DFT code", "values": {"formation energy": -0.799}, "volume_above_measured_percent": 11.2, "vCPU_hours": 3.9, "longest_run": "Our DFT code, HSE06 relaxation (56 atoms, 4 k-points, 7 steps): 2.2 min on 32 vCPUs (AMD EPYC)"}, {"method": "HSE06", "program": "VASP 6.6.1", "values": {"formation energy": -0.792}, "volume_above_measured_percent": 11.7}, {"method": "HSE06+D3", "program": "our DFT code", "values": {"formation energy": -0.831}, "volume_above_measured_percent": -4.7, "vCPU_hours": 3.0, "longest_run": "Our DFT code, HSE06+D3 relaxation (56 atoms, 4 k-points, 7 steps): 1.9 min on 32 vCPUs (AMD EPYC)"}, {"method": "HSEsol", "program": "our DFT code", "values": {"formation energy": -0.799}, "volume_above_measured_percent": 2.7, "vCPU_hours": 29, "longest_run": "Our DFT code, HSEsol single point with band energies (56 atoms, 4 k-points, bands at 3 k-points): 35 min on 32 vCPUs (AMD EPYC)"}, {"method": "PBE0", "program": "our DFT code", "values": {"formation energy": -0.808}, "volume_above_measured_percent": 10.8, "vCPU_hours": 8.1, "longest_run": "Our DFT code, PBE0 single point with band energies (56 atoms, 4 k-points, bands at 3 k-points): 6.3 min on 32 vCPUs (AMD EPYC)"}, {"method": "r²SCAN0", "program": "our DFT code", "values": {"formation energy": -0.879}, "volume_above_measured_percent": 5.5, "vCPU_hours": 6.0, "longest_run": "Our DFT code, r²SCAN0 relaxation (56 atoms, 4 k-points, 7 steps): 4.5 min on 32 vCPUs (AMD EPYC)"}, {"method": "r²SCANh", "program": "our DFT code", "values": {"formation energy": -0.854}, "volume_above_measured_percent": 5.7, "vCPU_hours": 4.9, "longest_run": "Our DFT code, r²SCANh single point with band energies (56 atoms, 4 k-points, bands at 3 k-points): 4.5 min on 32 vCPUs (AMD EPYC)"}]}, "without_a_value": [{"methods": ["AM05 in VASP"], "why": "It ran, and gave no value of this that we count. Its report says: Elemental S couldn't be calculated in AM05, so there is no formation energy."}, {"methods": ["OFR2 in VASP"], "why": "Our set-up doesn't run it."}]}